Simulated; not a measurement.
{"material": "amorphous SiO₂/largely crystalline HfO₂ with an oxide layer of 50% Bi and 50% Ca", "family": "dipole layers between amorphous silica and largely crystalline hafnia", "design": {"dopant": "Ca", "codopant": "Bi", "share": 50}, "added_cations_1e14_per_cm2": {"Bi": 3.63, "Ca": 3.63}, "method": "Learned potentials made this structure. NEP89 quenched the two films, and PET-MAD relaxed them, and then, with every mass set to 25 u, melted the middle of the stack at 5000 K, held it at 3200 K for 4.5 ps, cooled it to 1400 K in 9 ps and then to 100 K, and relaxed it. r²SCAN at 500 eV (PAW, Γ point, dipole correction) then relaxed it for up to 12 steps, towards 0.12 eV/Å. Atoms tagged 0 stayed where the potentials put them, and those tagged 2 moved as one body. The undoped stacks' and crystalline oxides' values were calculated beforehand in the DFT code, with the same PAW files. A threshold shift is the vacuum step of a blank, which is the same stack with a layer of HfO₂, less this stack's.", "check_against_measurements": "This method missed its check: for six elements, differences between mean shifts were 0.32 V off, where 0.25 was allowed and predicting no change gives 0.44. That supports a large change's direction, and not its size. The other quantities are unchecked. No measured shift was compared for Bi. No measured shift was compared for Ca.", "limits": "There is no silicon channel, gate metal or fixed charge, and the layer was put at the interface by hand. The potentials have no explicit long-range electrostatics. PET-MAD's energies favour large dipoles more than r²SCAN's do, so it probably exaggerates differences between layers. The slab's free faces can set its gap. The melt's height is fixed by an assumed volume for each oxide, which the added thickness mostly repeats.", "note": "This is one small glass. Its step scatters from glass to glass by 0.6 to 1.2 V, depending on the layer, so only the mean of many is a prediction. A state's shares are as the DFT code divides it among the atoms, and another division would give other shares.", "zero_of_the_shifts": "The blank only adds HfO₂ to HfO₂, which should shift nothing, yet its vacuum step lies 0.26 ± 0.05 V from that of the stack with no layer, for an unknown cause. So the zero of these shifts is unsure by about that much, and those from the blank were mostly more negative than the measured ones.", "threshold_shift_of_all_cells_V": {"mean": -0.897, "standard_error": 0.081, "cells": 127, "mean_from_the_stack_with_no_layer": -0.626}, "r2SCAN": {"vacuum_step_hafnia_less_silica_eV": -1.584, "slab_gap_eV": 3.372, "highest_filled_state_shares": {"Si": 0.04, "O": 0.95, "Hf": 0.0, "Ca": 0.01, "Bi": 0.0}, "lowest_empty_state_shares": {"Si": 0.01, "O": 0.43, "Hf": 0.05, "Ca": 0.02, "Bi": 0.49}, "threshold_shift_V": 0.211, "largest_force_left_eV_per_angstrom": 0.278, "dopants": {"Bi": {"effective_coordination_number": 3.1, "oxygen_bond_angstrom": 2.138, "share_of_its_oxygens_on_Si": 0.17, "share_of_its_oxygens_on_Hf": 0.67}, "Ca": {"effective_coordination_number": 4.76, "oxygen_bond_angstrom": 2.308, "share_of_its_oxygens_on_Si": 0.58, "share_of_its_oxygens_on_Hf": 0.42}}, "Si_O_Si_bridges": 43, "oxygens_on_one_Si": 10, "O_O_bonds": 0}, "structure_from_the_learned_potentials": {"cell_angstrom": [10.5, 10.5, 29.0], "elements": "Si Si Si O Si O Si O O O O Si Si Si Si O O Si O Si Si O O Si O Si O O Si O O Si O Si O Si Si O Si Si Si O O O O O O O O Si O O O O Si O O O O O O O O O O O O O O O O O O Hf Hf O O O O O O O O O Hf O O O O O O O O Hf O O O Hf O Hf O O Hf O Hf Hf Hf O O O Hf O O Hf Hf O O Hf O O Hf Hf O O O Hf Hf O O Hf Hf O Hf O O O O Hf Hf O O Hf O O Ca O Bi Ca O O O Ca Bi Ca O O O Bi Bi O O O", "tags": "101111000111011101011101101001101000010001110000010101001001000001010111211112112111222122212111221211221122222222112222112121111211212112121221111111111111111111", "positions_angstrom": [[3.06, 6.97, 11.181], [4.583, 10.281, 6.129], [5.764, 6.086, 11.076], [1.794, 0.272, 12.218], [2.971, 10.222, 11.287], [8.377, 3.96, 10.07], [7.96, 3.932, 8.514], [3.571, 0.845, 5.371], [2.392, 4.998, 7.633], [1.835, 3.578, 13.185], [5.953, 6.883, 9.686], [8.603, 6.532, 12.033], [2.43, 1.911, 5.888], [5.667, 0.831, 12.11], [4.591, 3.244, 10.448], [3.075, 0.571, 9.875], [4.439, 0.126, 7.731], [1.88, 4.286, 11.757], [9.932, 1.533, 7.387], [9.445, 3.888, 11.275], [8.617, 0.993, 11.299], [4.488, 6.688, 11.877], [4.771, 2.489, 8.909], [1.531, 10.409, 16.265], [5.556, 4.525, 10.651], [3.667, 1.329, 8.533], [3.205, 6.509, 9.651], [2.744, 3.464, 5.459], [8.448, 7.494, 6.685], [9.161, 7.596, 13.072], [4.505, 10.224, 11.9], [3.612, 7.319, 6.416], [1.989, 5.966, 11.915], [7.721, 10.218, 5.947], [0.664, 5.128, 5.767], [2.115, 6.365, 8.464], [6.062, 6.389, 8.154], [9.162, 2.408, 11.923], [2.249, 4.91, 6.008], [8.604, 1.15, 8.24], [9.87, 1.815, 5.783], [3.075, 3.737, 10.755], [0.102, 8.829, 10.096], [8.976, 6.8, 10.464], [9.361, 3.34, 5.446], [0.924, 1.578, 5.318], [7.606, 2.42, 8.056], [9.434, 7.773, 7.963], [8.337, 8.736, 5.645], [10.041, 7.525, 9.433], [4.711, 6.505, 7.294], [5.019, 2.239, 11.662], [7.852, 10.403, 7.56], [0.53, 5.204, 16.267], [9.651, 4.77, 6.189], [9.295, 4.494, 7.762], [0.678, 6.374, 9.151], [6.132, 10.405, 5.602], [3.072, 6.178, 5.359], [9.136, 5.006, 12.397], [4.128, 8.732, 5.829], [7.008, 7.414, 7.379], [8.808, 6.131, 5.855], [6.715, 4.896, 8.144], [2.352, 7.602, 7.425], [9.218, 0.012, 12.474], [8.712, 0.802, 5.204], [2.659, 8.551, 11.296], [2.51, 1.845, 7.515], [9.082, 0.89, 9.766], [6.975, 6.353, 12.097], [0.511, 3.954, 10.906], [8.711, 1.692, 23.723], [3.273, 6.898, 19.619], [8.418, 10.453, 19.67], [7.303, 8.693, 19.885], [4.488, 3.547, 18.116], [8.681, 3.443, 21.768], [6.715, 5.246, 16.264], [9.756, 3.406, 18.06], [1.026, 8.678, 23.796], [4.578, 8.702, 20.102], [7.284, 5.222, 19.712], [2.07, 8.658, 19.757], [4.836, 5.18, 22.253], [8.715, 8.684, 23.732], [8.678, 10.431, 21.776], [9.9, 6.94, 18.186], [5.955, 3.433, 21.956], [3.465, 1.684, 23.735], [8.684, 6.942, 21.767], [4.567, 1.676, 20.023], [0.711, 6.936, 21.967], [3.164, 3.455, 19.688], [4.726, 6.926, 18.22], [9.806, 5.151, 20.064], [3.467, 8.675, 23.723], [7.425, 6.933, 23.349], [1.942, 6.917, 17.874], [10.091, 5.188, 22.254], [1.856, 3.382, 17.999], [4.557, 10.338, 18.093], [7.42, 3.438, 23.349], [3.432, 6.914, 21.775], [8.503, 6.957, 19.674], [3.228, 10.41, 19.637], [10.091, 8.683, 22.266], [3.426, 10.437, 21.778], [3.426, 3.424, 21.769], [3.465, 5.171, 23.729], [10.092, 1.686, 22.261], [1.024, 1.686, 23.791], [1.022, 5.186, 23.787], [7.423, 10.435, 23.357], [5.884, 8.724, 18.391], [5.31, 1.873, 16.359], [0.703, 3.436, 21.97], [2.176, 10.431, 23.366], [6.276, 8.681, 23.78], [0.704, 10.433, 21.983], [8.41, 3.408, 19.666], [5.901, 5.188, 18.235], [6.27, 5.184, 23.778], [0.718, 1.332, 16.236], [8.712, 5.192, 23.72], [0.566, 5.146, 18.313], [5.849, 1.633, 18.338], [2.696, 10.457, 15.202], [7.07, 3.32, 18.043], [2.175, 6.928, 23.36], [0.557, 8.647, 18.387], [2.035, 1.638, 19.819], [4.834, 1.685, 22.259], [3.642, 5.184, 16.038], [6.272, 1.691, 23.782], [9.829, 1.759, 20.092], [9.83, 8.646, 20.12], [4.843, 8.679, 22.256], [0.558, 1.698, 18.378], [5.95, 10.434, 21.972], [9.893, 10.425, 18.289], [2.175, 3.432, 23.358], [5.957, 6.93, 21.958], [4.567, 5.145, 20.093], [0.707, 1.754, 13.595], [5.98, 8.54, 16.197], [2.049, 6.497, 15.717], [4.834, 10.374, 15.48], [7.306, 1.678, 19.919], [1.936, 10.455, 17.918], [7.266, 7.095, 17.983], [8.341, 3.517, 16.133], [3.426, 3.134, 16.196], [0.354, 8.883, 12.176], [8.845, 1.873, 14.752], [6.167, 0.636, 13.665], [2.04, 5.206, 19.775], [7.498, 7.136, 15.862], [8.151, 0.049, 14.381], [7.024, 0.704, 11.231], [7.078, 10.478, 18.05], [0.689, 9.005, 16.302]]}, "structure_after_r2SCAN": {"cell_angstrom": [10.5, 10.5, 29.0], "elements": "Si Si Si O Si O Si O O O O Si Si Si Si O O Si O Si Si O O Si O Si O O Si O O Si O Si O Si Si O Si Si Si O O O O O O O O Si O O O O Si O O O O O O O O O O O O O O O O O O Hf Hf O O O O O O O O O Hf O O O O O O O O Hf O O O Hf O Hf O O Hf O Hf Hf Hf O O O Hf O O Hf Hf O O Hf O O Hf Hf O O O Hf Hf O O Hf Hf O Hf O O O O Hf Hf O O Hf O O Ca O Bi Ca O O O Ca Bi Ca O O O Bi Bi O O O", "tags": "101111000111011101011101101001101000010001110000010101001001000001010111211112112111222122212111221211221122222222112222112121111211212112121221111111111111111111", "positions_angstrom": [[3.045, 7.0, 11.156], [4.583, 10.281, 6.129], [5.733, 6.098, 11.067], [1.702, 0.349, 12.092], [2.908, 10.249, 11.257], [8.291, 3.92, 10.074], [7.96, 3.932, 8.514], [3.571, 0.845, 5.371], [2.392, 4.998, 7.633], [1.689, 3.626, 13.085], [5.95, 6.895, 9.687], [8.606, 6.424, 11.947], [2.43, 1.911, 5.888], [5.68, 0.825, 12.032], [4.572, 3.244, 10.428], [3.091, 0.57, 9.857], [4.439, 0.126, 7.731], [1.817, 4.291, 11.64], [9.932, 1.533, 7.387], [9.39, 3.808, 11.222], [8.572, 0.862, 11.245], [4.47, 6.726, 11.878], [4.771, 2.489, 8.909], [1.215, 9.836, 15.505], [5.499, 4.546, 10.658], [3.667, 1.329, 8.533], [3.216, 6.518, 9.64], [2.744, 3.464, 5.459], [8.448, 7.494, 6.685], [9.229, 7.444, 12.969], [4.414, 10.28, 11.972], [3.612, 7.319, 6.416], [1.961, 5.962, 11.842], [7.721, 10.218, 5.947], [0.664, 5.128, 5.767], [2.115, 6.365, 8.464], [6.062, 6.389, 8.154], [9.128, 2.314, 11.83], [2.249, 4.91, 6.008], [8.604, 1.15, 8.24], [9.87, 1.815, 5.783], [3.036, 3.713, 10.709], [-0.002, 8.704, 10.255], [8.912, 6.611, 10.364], [9.361, 3.34, 5.446], [0.924, 1.578, 5.318], [7.606, 2.42, 8.056], [9.434, 7.773, 7.963], [8.337, 8.736, 5.645], [10.001, 7.463, 9.445], [4.711, 6.505, 7.294], [5.018, 2.251, 11.646], [7.852, 10.403, 7.56], [-0.034, 4.811, 15.518], [9.651, 4.77, 6.189], [9.295, 4.494, 7.762], [0.683, 6.362, 9.147], [6.132, 10.405, 5.602], [3.072, 6.178, 5.359], [9.054, 4.879, 12.386], [4.128, 8.732, 5.829], [7.008, 7.414, 7.379], [8.808, 6.131, 5.855], [6.715, 4.896, 8.144], [2.352, 7.602, 7.425], [9.146, -0.09, 12.432], [8.712, 0.802, 5.204], [2.646, 8.575, 11.272], [2.51, 1.845, 7.515], [9.109, 0.819, 9.735], [6.957, 6.33, 12.104], [0.442, 3.947, 10.805], [8.307, 1.373, 22.902], [2.864, 6.575, 18.809], [8.021, 10.171, 18.831], [6.897, 8.421, 19.044], [4.108, 3.285, 17.3], [8.277, 3.123, 20.948], [6.237, 4.974, 15.433], [9.408, 3.077, 17.324], [0.622, 8.359, 22.976], [4.179, 8.377, 19.292], [6.888, 4.912, 18.891], [1.655, 8.296, 19.024], [4.432, 4.861, 21.432], [8.311, 8.365, 22.912], [8.274, 10.112, 20.956], [9.462, 6.592, 17.405], [5.551, 3.114, 21.136], [3.061, 1.365, 22.914], [8.28, 6.623, 20.947], [4.167, 1.383, 19.191], [0.307, 6.617, 21.147], [2.802, 3.131, 18.86], [4.324, 6.632, 17.422], [9.405, 4.835, 19.274], [3.063, 8.356, 22.902], [7.021, 6.614, 22.528], [1.48, 6.596, 17.08], [9.687, 4.869, 21.434], [1.476, 3.065, 17.182], [4.187, 10.026, 17.31], [7.016, 3.118, 22.528], [3.028, 6.594, 20.954], [8.059, 6.648, 18.86], [2.845, 10.046, 18.83], [9.687, 8.364, 21.445], [3.022, 10.118, 20.958], [3.022, 3.105, 20.948], [3.061, 4.852, 22.908], [9.688, 1.366, 21.44], [0.62, 1.367, 22.971], [0.618, 4.867, 22.966], [7.019, 10.116, 22.536], [5.476, 8.414, 17.565], [4.725, 1.53, 15.583], [0.299, 3.116, 21.15], [1.772, 10.112, 22.546], [5.872, 8.362, 22.96], [0.3, 10.114, 21.162], [7.998, 3.087, 18.849], [5.495, 4.889, 17.401], [5.866, 4.865, 22.958], [0.662, 0.879, 15.399], [8.308, 4.873, 22.899], [0.167, 4.831, 17.577], [5.438, 1.356, 17.472], [2.327, 9.402, 14.466], [6.701, 3.038, 17.194], [1.771, 6.608, 22.539], [0.139, 8.284, 17.634], [1.642, 1.276, 18.947], [4.43, 1.366, 21.438], [3.163, 4.99, 15.332], [5.868, 1.371, 22.961], [9.439, 1.417, 19.274], [9.41, 8.354, 19.3], [4.439, 8.36, 21.436], [0.184, 1.369, 17.553], [5.546, 10.115, 21.152], [9.496, 10.141, 17.436], [1.771, 3.112, 22.537], [5.553, 6.611, 21.138], [4.171, 4.834, 19.287], [0.382, 1.752, 13.299], [5.557, 8.266, 15.415], [1.473, 6.12, 14.864], [4.426, 10.013, 14.627], [6.896, 1.369, 19.092], [1.566, 9.922, 17.137], [6.858, 6.789, 17.157], [8.214, 3.649, 15.384], [2.984, 2.922, 15.349], [0.392, 8.854, 12.344], [8.738, 1.769, 14.562], [6.246, 0.534, 13.517], [1.652, 4.871, 18.993], [7.016, 6.859, 14.996], [8.092, -0.094, 14.454], [6.967, 0.668, 11.061], [6.724, 10.217, 17.143], [0.071, 8.659, 15.534]]}, "run_times": ["melt and quench of 2 cells with the learned potential PET-MAD, 64 runs (162 atoms): 3,067 to 6,773 s each on 4 vCPUs (AMD EPYC, Intel Xeon).", "r²SCAN relaxation, 128 runs (162 atoms): 112 to 903 s each on 16 vCPUs (AMD EPYC, Intel Xeon).", "HSE06 single point, 4 runs (162 atoms): 463 to 796 s each on 16 vCPUs (AMD EPYC)."]}